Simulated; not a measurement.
{"formula": "NiIrTeO6", "space_group": "P-31c", "property": "phonon spectrum", "method": {"name": "harmonic phonons by finite displacements in r²SCAN+U", "program": "The DFT code for the forces and phonopy 4.13 for the interpolation, with our own scripts for the force constants and sums", "known_error": "In our tests on crystals that r²SCAN makes magnetic metals, the highest optical frequency at Γ, without any longitudinal shift, was typically 4% from the measured one and at worst 19% (12 crystals), but it gave a stable ferromagnet (hcp Co) a large imaginary mode in two programs."}, "notes": ["The force constants are from frozen waves at 4 distinct wavevectors, on a superlattice that is at least 10 Å across.", "Its magnetic state has less symmetry than its space group, as has any distortion that comes with it, which can split modes, and where it makes two kinds of one named point, the softer is listed.", "The electrons are smeared by 0.15 eV, which weakens any anomaly that comes from the Fermi surface.", "The sums over the modes are given whether or not the crystal survives to each temperature, and leave out anharmonicity, thermal expansion, the electrons' part and the spins' part.", "The forces are those of its calculated ferrimagnetic order at 0 K.", "The k-points can move a metal's low modes far: in our tests a denser mesh raised one by half in one metal, and made a large imaginary one real in another.", "An instability that the Fermi surface causes between the calculated wavevectors could be missed, as could a weak one to a uniform strain.", "The Debye temperature is that of a Debye spectrum with the same mean frequency, and can lie far from the usual one, which rests on the sound waves.", "The dispersion's lines are in the reciprocal axes of the conventional cell, and run from Γ up to the wave that doubles the primitive cell. A point with * is interpolated, which is least sure for the lowest branches, and can make a real mode imaginary. The moments make some equivalent directions unlike. Each line is only one of those, and its indices don't say which.", "The values leave out spin–orbit coupling.", "The remaining notes are on the crystal's structure and ground state.", "The magnetic orders were compared without spin–orbit coupling, which is strong on Ir, and can change which is lowest.", "r²SCAN+U can choose the wrong magnetic order, or give one to a crystal that really has none."], "caution": "Some of these results are doubtful; see the notes after them.", "values": {"has_imaginary_modes": false, "highest_frequency_cm-1": 686, "optical_frequencies_at_gamma_cm-1": [80, 80, 120, 152, 157, 174, 177, 177, 188, 202, 202, 215, 215, 252, 252, 272, 295, 295, 315, 318, 318, 341, 341, 372, 375, 375, 410, 466, 466, 476, 476, 498, 528, 537, 537, 542, 542, 550, 554, 573, 573, 585, 599, 599, 614, 636, 636, 653, 653, 670, 684], "frequencies_at_zone_boundary_cm-1": {"A": [53, 53, 53, 53, 83, 83, 150, 152, 185, 186, 190, 190, 191, 191, 234, 234, 235, 235, 288, 290, 301, 301, 302, 302, 362, 362, 364, 364, 395, 395, 469, 469, 470, 470, 508, 509, 541, 541, 541, 541, 554, 554, 583, 583, 583, 583, 602, 604, 646, 646, 646, 646, 676, 676], "M": [81, 83, 100, 104, 115, 134, 152, 158, 160, 163, 171, 180, 195, 197, 214, 216, 219, 239, 249, 259, 280, 283, 284, 313, 317, 350, 351, 372, 393, 404, 439, 441, 467, 476, 515, 522, 526, 532, 538, 540, 546, 546, 570, 596, 600, 601, 608, 613, 622, 625, 645, 659, 680, 681], "L": [83, 83, 102, 103, 123, 123, 159, 161, 163, 165, 168, 168, 193, 194, 214, 216, 229, 231, 246, 248, 279, 282, 314, 316, 336, 338, 350, 351, 398, 398, 444, 444, 469, 471, 518, 520, 528, 528, 538, 540, 545, 547, 585, 586, 588, 589, 620, 620, 626, 627, 649, 649, 681, 681]}, "dispersion_cm-1": {"(ζ, 0, 0)": {"ζ = 0": [0, 0, 0, 80, 80, 120, 152, 157, 174, 177, 177, 188, 202, 202, 215, 215, 252, 252, 272, 295, 295, 315, 318, 318, 341, 341, 372, 375, 375, 410, 466, 466, 476, 476, 498, 528, 537, 537, 542, 542, 550, 554, 573, 573, 585, 599, 599, 614, 636, 636, 653, 653, 670, 684], "ζ = 1/4*": [53, 60, 86, 109, 110, 113, 140, 146, 174, 175, 178, 182, 185, 186, 218, 223, 241, 246, 253, 284, 287, 298, 306, 317, 338, 345, 356, 362, 398, 404, 446, 457, 471, 475, 512, 524, 531, 535, 537, 538, 550, 551, 578, 581, 584, 598, 609, 612, 637, 638, 643, 645, 680, 681], "ζ = 1/2": [81, 83, 100, 104, 115, 134, 152, 158, 160, 163, 171, 180, 195, 197, 214, 216, 219, 239, 249, 259, 280, 283, 284, 313, 317, 350, 351, 372, 393, 404, 439, 441, 467, 476, 515, 522, 526, 532, 538, 540, 546, 546, 570, 596, 600, 601, 608, 613, 622, 625, 645, 659, 680, 681]}, "(ζ, ζ, 0)": {"ζ = 0": [0, 0, 0, 80, 80, 120, 152, 157, 174, 177, 177, 188, 202, 202, 215, 215, 252, 252, 272, 295, 295, 315, 318, 318, 341, 341, 372, 375, 375, 410, 466, 466, 476, 476, 498, 528, 537, 537, 542, 542, 550, 554, 573, 573, 585, 599, 599, 614, 636, 636, 653, 653, 670, 684], "ζ = 1/3*": [84, 89, 107, 107, 125, 125, 154, 154, 159, 165, 188, 188, 191, 191, 218, 218, 233, 242, 244, 244, 275, 283, 298, 298, 320, 320, 365, 365, 385, 402, 446, 446, 457, 467, 513, 522, 525, 525, 540, 540, 546, 546, 583, 583, 599, 599, 604, 619, 619, 631, 655, 655, 678, 684], "ζ = 1/2": [81, 83, 100, 104, 115, 134, 152, 158, 160, 163, 171, 180, 195, 197, 214, 216, 219, 239, 249, 259, 280, 283, 284, 313, 317, 350, 351, 372, 393, 404, 439, 441, 467, 476, 515, 522, 526, 532, 538, 540, 546, 546, 570, 596, 600, 601, 608, 613, 622, 625, 645, 659, 680, 681]}, "(0, 0, ζ)": {"ζ = 0": [0, 0, 0, 80, 80, 120, 152, 157, 174, 177, 177, 188, 202, 202, 215, 215, 252, 252, 272, 295, 295, 315, 318, 318, 341, 341, 372, 375, 375, 410, 466, 466, 476, 476, 498, 528, 537, 537, 542, 542, 550, 554, 573, 573, 585, 599, 599, 614, 636, 636, 653, 653, 670, 684], "ζ = 1/4*": [28, 28, 44, 72, 72, 110, 151, 153, 179, 181, 181, 187, 199, 199, 221, 221, 247, 247, 276, 297, 297, 306, 311, 311, 350, 350, 372, 372, 380, 406, 467, 467, 474, 474, 500, 520, 539, 539, 542, 542, 552, 554, 575, 575, 591, 593, 593, 612, 640, 640, 651, 651, 672, 682], "ζ = 1/2": [53, 53, 53, 53, 83, 83, 150, 152, 185, 186, 190, 190, 191, 191, 234, 234, 235, 235, 288, 290, 301, 301, 302, 302, 362, 362, 364, 364, 395, 395, 469, 469, 470, 470, 508, 509, 541, 541, 541, 541, 554, 554, 583, 583, 583, 583, 602, 604, 646, 646, 646, 646, 676, 676]}}, "density_of_states": {"bin_width_cm-1": 40, "percent_of_modes": [0, 2, 6, 7, 11, 6, 6, 7, 6, 4, 2, 7, 2, 13, 7, 8, 6, 2]}, "mean_frequency_cm-1": 377, "mean_frequency_by_element_cm-1": {"Ni": 182, "Ir": 197, "Te": 224, "O": 465}, "debye_temperature_of_the_mean_frequency_K": 723, "widest_gap_cm-1": 28, "branch_groups": [{"branches": 30, "range_cm-1": [0, 411], "kinetic_energy_percent": {"O": 44, "Ni": 20, "Ir": 18, "Te": 18}}, {"branches": 4, "range_cm-1": [439, 476], "kinetic_energy_percent": {"O": 96}}, {"branches": 8, "range_cm-1": [498, 555], "kinetic_energy_percent": {"O": 95}}, {"branches": 10, "range_cm-1": [570, 659], "kinetic_energy_percent": {"O": 94}}, {"branches": 2, "range_cm-1": [670, 686], "kinetic_energy_percent": {"O": 95}}], "zero_point_energy_meV_per_atom": 70.1, "vibrational_free_energy_meV_per_atom": {"50 K": 70, "100 K": 69, "200 K": 61, "298 K": 46, "600 K": -35, "1000 K": -198}, "vibrational_entropy_J_per_K_mol_atoms": {"50 K": 1.0, "100 K": 4.1, "200 K": 11.3, "298 K": 17.9, "600 K": 32.7, "1000 K": 44.8}, "isochoric_heat_capacity_J_per_K_mol_atoms": {"50 K": 2.4, "100 K": 6.9, "200 K": 14.3, "298 K": 18.6, "600 K": 23.0, "1000 K": 24.2}, "isochoric_specific_heat_at_298_K_J_per_g_K": 0.352, "mean_on_site_force_constant_N_per_m": {"Ni": 123, "Ir": 674, "Te": 534, "O": 226}, "rms_displacement_along_one_axis_at_298_K_Å": {"Ni": 0.071, "Ir": 0.056, "Te": 0.059, "O": 0.074}, "rms_displacement_along_one_axis_at_0_K_Å": {"Ni": 0.041, "Ir": 0.026, "Te": 0.029, "O": 0.053}, "rms_displacement_by_axis_at_298_K_Å": {"Ni": {"c": 0.075, "perpendicular to c": 0.069}, "Ir": {"c": 0.06, "perpendicular to c": 0.053}, "Te": {"c": 0.062, "perpendicular to c": 0.057}, "O": {"c": 0.076, "perpendicular to c": 0.073}}}, "structure": {"cell": {"a": 5.147, "c": 8.687}, "sites": [["Ni", "2b", 0, 0, 0], ["Ir", "2c", "1/3", "2/3", 0.25], ["Te", "2d", "2/3", "1/3", 0.25], ["O", "12i", 0.0052, 0.349, 0.6311]], "relaxed_in": "r²SCAN+U (U = 2.4 eV on Ni)", "starting_structure": "a calculated one from the Alexandria database"}, "ground_state": {"method": "r²SCAN+U", "program": "dft", "energy_above_hull_meV_per_atom": 91, "magnetic_order": "ferrimagnetic", "kind_of_order_is_decided_in_this_method": false}, "notes_on_the_results": {"notes": ["The zone's boundary is listed only where a wave doubles the cell. The softest mode there has 43% of its kinetic energy on Ir, 29% on Te and 20% on O, and moves the atoms mostly perpendicular to c.", "It's calculated as a metal, without LO–TO splitting, so if the real crystal has a gap, the top of each band of modes may be too low.", "The remaining notes are on the crystal's structure and ground state.", "The magnetic order is undecided, since the lowest states are too close to rank with confidence.", "The Ir ions lie on a symmetry axis and, by a rough count from the net moment, may have their d level partly filled. Uniform strains that split it led to no clearly lower state, but no run started from a Jahn–Teller distortion that alternates from ion to ion. So r²SCAN+U could have missed a gap that needs such a distortion, or an order of the orbitals or charges.", "The crystal comes out as a metal with its U, which suits insulators: a U favours moments, and an order of charges or orbitals that would open a gap can be missed.", "Spin–orbit coupling takes the ground state's density of states at the Fermi level from 0.31 to 0.41 per eV per atom."]}, "run_times": {"this_property": ["r²SCAN+U single point, 87 runs (spin-polarised): from 28 s (18 atoms, 288 k-points) to 7.0 min (36 atoms, 144 k-points) on 16 vCPUs, summing to 3.5 h.", "phonopy, phonon spectrum and thermal properties from given force constants (18 atoms): 4 s on 4 vCPUs (Intel Xeon).", "phonopy, phonon density of states from given force constants (18 atoms): 3 s on 4 vCPUs (Intel Xeon).", "phonopy, phonon dispersion from given force constants (18 atoms): 1 s on 4 vCPUs (Intel Xeon).", "Together these used 57 vCPU-hours."]}}